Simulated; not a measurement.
{"material": "amorphous In₃₅Sn₃₅Ge₃₀ oxide", "nominal_atomic_percent": {"Ge": 10.62, "In": 12.39, "O": 64.6, "Sn": 12.39}, "how_its_cells_were_made": "The learned potential PET-MAD-S 1.6 cooled 6 melts of about 97 atoms (starting temperature 3500 to 4000 K) at 78 to 88 K/ps, with its pressure corrected to DFT's, to 45% of their starting temperature, and then to 300 K in a few ps. VASP, in r²SCAN+rVV10 without spin, then relaxed each glass's atoms and volume at 0 K. Springs kept the hot anions from pairing. So fast a quench leaves more disorder than a real glass has, and the composition may really crystallise or unmix.", "cells": 6, "density": {"method": "The volume that VASP's r²SCAN+rVV10 gave after the learned potential's quench.", "known_error": "It was 4% from the measured density (root mean square) in 45 oxide glasses and dense films.", "g_per_cm3": 6.05}, "thermal_conductivity": {"method": "Calculated by the harmonic theory of Allen and Feldman, in r²SCAN+rVV10 without spin, by our plane-wave PAW DFT code. That relaxed each cell's atoms again at its volume, to 0.003 eV/Å, and found its force constants by perturbation theory, at 500 eV and Γ. They were interpolated to 4×4×4 wavevectors, with the long-ranged forces of the Born charges. A mode's diffusivity sums its couplings to the others by the heat flux, and we gave that sum's delta function a Gaussian's standard deviation of 1.1 meV, which is four spacings of the lower half of the modes. The modes have Bose–Einstein statistics, and the structure is frozen at every temperature. Anharmonicity, the long free paths of sound waves, any electrons' heat and a film's interfaces are left out.", "known_error": "It usually reads low, and it failed its check on films. For about 55 bulk oxide glasses at room temperature, it gave a median 0.8 of the measured value, and 0.65 to 1.1 for eight in ten. About a quarter of those were measured as diffusivities, which we multiplied by our own heat capacities. For 19 oxide and nitride films the median was 0.8 too, but that range was 0.5 to 1.6, and it predicted the changes between one laboratory's films no better than assuming none. In–Zn and In–Ga–Zn oxides read 0.45 to 0.75, and no oxide of Hf or Zr could be checked. Other temperatures are nearly unchecked, and the cold values can be much lower still, as Si₃N₄'s was at 100 K.", "numerical_tests": "In tests on three to fourteen oxide cells each, other k-points, a higher cutoff or HSE06 moved the value at 300 K by under 2%. Twice the atoms moved Al₂O₃'s by 2%, and SiO₂'s by −1 ± 8%. VASP's force constants, with our own sum, agreed within 3% in two cells.", "cautions": ["Some of these results are doubtful; see the notes after them."], "at_300_k_w_per_m_k": 0.724, "its_standard_error_over_the_cells": 0.02, "by_cell_at_300_k_w_per_m_k": {"1": 0.789, "2": 0.657, "3": 0.689, "4": 0.69, "5": 0.764, "6": 0.755}, "thermal_diffusivity_at_300_k_mm2_per_s": 0.302, "by_temperature_w_per_m_k": {"100 K": 0.411, "150 K": 0.538, "200 K": 0.623, "250 K": 0.682, "300 K": 0.724, "400 K": 0.776, "500 K": 0.805, "600 K": 0.822}, "notes_on_the_results": {"cautions": ["In cell 2, some interpolated modes away from Γ are imaginary, and are left out."]}}, "minimum_thermal_conductivity": {"method": "Cahill and Pohl's formula, for comparison, with the speeds of sound from Voigt's averages of VASP's r²SCAN+rVV10 elastic constants. For those a learned potential proposed how the ions follow a strain.", "known_error": "For about 75 oxides and nitrides, the value at 300 K was a median 1.0 times the measured one, and 0.7 to 1.6 for eight in ten. Such cells' Young's moduli average about a fifth under the measured ones, so the speeds are probably a tenth low.", "longitudinal_and_transverse_speeds_km_per_s": [4.89, 2.5], "at_300_k_w_per_m_k": 0.9, "at_high_temperature_w_per_m_k": 1.0}, "thermodynamics": {"method": "Our harmonic sums over the same r²SCAN+rVV10 modes of our DFT code, at constant volume.", "known_error": "They weren't checked against measurements. They leave out anharmonicity, expansion, the glass transition and the configurational entropy.", "heat_capacity_j_per_g_k": {"100 K": 0.171, "150 K": 0.251, "200 K": 0.314, "250 K": 0.361, "300 K": 0.397, "400 K": 0.443, "500 K": 0.47, "600 K": 0.487}, "vibrational_entropy_at_300_k_j_per_k_and_mole_of_atoms": 20.1, "zero_point_energy_mev_per_atom": 69.6}, "vibrations": {"method": "Our sums over the same harmonic r²SCAN+rVV10 modes and Allen–Feldman diffusivities of our DFT code, with the cells pooled. A participation ratio is 1 where all atoms share a mode's energy equally.", "known_error": "They weren't checked against measurements. In four cells of various glasses, VASP's wavenumbers agreed within about 5 cm⁻¹ (root mean square). So small a cell describes the lowest band poorly, and overstates a localised mode's participation ratio.", "columns": ["per cent of the modes", "their mean diffusivity in mm²/s", "per cent of the conductivity at 300 K", "their mean participation ratio at Γ", "per cent of the infrared intensity at Γ, by the Born charges of every cell"], "by_wavenumber_per_cm": {"0 to 50": [1.8, 0.845, 6.8, 0.17, 0.2], "50 to 100": [7.9, 0.491, 16.9, 0.28, 1.1], "100 to 150": [10.1, 0.415, 18.0, 0.32, 2.3], "150 to 200": [9.6, 0.365, 14.6, 0.39, 3.8], "200 to 250": [9.2, 0.3, 11.1, 0.41, 5.7], "250 to 300": [8.1, 0.244, 7.6, 0.38, 7.2], "300 to 350": [6.3, 0.2, 4.6, 0.33, 7.1], "350 to 400": [5.3, 0.165, 3.0, 0.26, 6.5], "400 to 450": [5.6, 0.177, 3.1, 0.24, 8.7], "450 to 500": [5.7, 0.209, 3.5, 0.24, 11.2], "500 to 550": [5.5, 0.221, 3.3, 0.23, 9.9], "550 to 600": [4.9, 0.208, 2.5, 0.2, 8.6], "600 to 650": [3.9, 0.192, 1.6, 0.16, 5.9], "650 to 700": [3.8, 0.156, 1.2, 0.15, 5.0], "700 to 750": [4.1, 0.137, 1.0, 0.13, 6.3], "750 to 800": [3.7, 0.121, 0.7, 0.12, 4.9], "800 to 850": [2.7, 0.074, 0.3, 0.07, 2.9], "850 to 900": [1.6, 0.036, 0.1, 0.03, 2.1], "900 to 950": [0.2, 0.028, 0.0, 0.02, 0.4], "950 to 1000": [0.1, 0.017, 0.0, 0.01, 0.1]}}, "dielectric_response": {"method": "Perturbation theory in r²SCAN+rVV10 by our DFT code, on a shifted 2×2×2 mesh, with the ions' part from the harmonic modes at Γ. One soft mode can dominate that part in a cell, so these are medians over every cell.", "known_error": "These weren't themselves checked against measurements. In 356 oxide cells both constants were a median 2% above those of a method in VASP, whose static constant erred by about 25% against measured oxides. That one was 1.6 to 1.8 times too high for five of nine films with much La or Zr, and only 0.4 to 0.6 of the four highest measured constants, those of Nb₂O₅, SrTa₂O₆, LaLuO₃ and a bismuth borate.", "electronic_dielectric_constant": 3.99, "static_dielectric_constant": 13.8, "mean_born_charges_e": {"Ge": 3.6, "In": 3.36, "O": -2.01, "Sn": 4.02}}, "run_times": ["r²SCAN+rVV10 relaxation, perturbation theory with a field and Allen–Feldman sums in our DFT code, 6 runs (96 to 99 atoms): 534 to 684 s each on 16 vCPUs (AMD EPYC)."]}